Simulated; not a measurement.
{"formula": "CdSnAsP", "space_group": "I2_12_12_1", "property": "point defect", "of": {"defect": "C on P's site"}, "method": {"name": "r²SCAN+rVV10 supercell at one k-point, searched from several starting structures in PBEsol, corrected for its size, and set against HSE06's band edges", "program": "VASP 6.6.1, with our DFT code for the band edges and the permittivity, and pydefect 0.10.1 for the correction", "known_error": "Twenty-four acceptors' levels were 0.26 eV from measured ones on average, and mostly too deep; formation energies were 0.5 eV off for Schottky and Frenkel pairs, nearly all in halides, and a like calculation of neutral oxygen vacancies was 0.8 eV off."}, "notes": ["Charges from +1 to −1 were calculated, in a supercell of 48 atoms whose images lie 11.2 Å apart. There, at one mean-value k-point, away from Γ, VASP relaxed eight defect structures with PBEsol, and then, with r²SCAN+rVV10, the best at each charge that the defect held. A relaxation stops, often at its first step in the second functional, once it is predicted to gain under 4 meV more in the first or 8 meV in the second, and that gain is counted. One that runs out of steps may have up to 50 meV left. The size correction (after Kumagai and Oba) uses a static permittivity of 13.5 to 14.3 by axis, from our DFT code's perturbation theory with r²SCAN. That functional gives this crystal a direct gap of only 0.42 eV, so the permittivity is a rough one, from a coarse k-mesh that avoids the points of high symmetry.", "Only the nearest neighbours are listed, so longer bonds may be left out."], "caution": "Some of these results are doubtful; see the notes after them.", "structure": {"cell": {"a": 5.967, "b": 6.04, "c": 11.78}, "sites": [["Cd", "4c", 0, 0.25, 0.1157], ["Sn", "4c", 0, 0.25, 0.6237], ["As", "4a", 0.2479, 0, 0.25], ["P", "4b", 0.25, 0.5122, 0]], "relaxed_in": "r²SCAN+rVV10", "starting_structure": "a calculated one, made by putting other elements into a structure from the Materials Project or the Crystallography Open Database and relaxing it with the learned potential PET-OMat"}, "values": {"host_band_gap_eV": 0.75, "stable_charges": [0, -1], "transition_levels": [{"charges": "0/-1", "above_valence_band_eV": 0.03, "below_conduction_band_eV": 0.72, "kind": "shallow acceptor"}], "formation_energy_with_fermi_level_at_valence_band_top_eV": {"+1": 3.65, "0": 3.13, "-1": 3.15}, "formation_energy_with_fermi_level_in_mid_gap_eV": 2.78, "growth_for_these_energies": {"favours_the_defect": "most", "chemical_potentials_from_elements_at_0_K_eV": {"C": 0.0, "P": -0.33}, "in_equilibrium_with": ["elemental C", "elemental Cd", "elemental Sn", "solid CdSnAs₂ from the Materials Project"]}}, "ground_state": {"method": "r²SCAN+rVV10", "program": "our DFT code", "energy_above_hull_meV_per_atom": 4, "magnetic_order": "none"}, "notes_on_the_results": {"notes": ["Aligned by the mean electrostatic potential, HSE06's valence-band top lies 0.19 eV below r²SCAN+rVV10's, and its conduction-band bottom 0.16 eV above r²SCAN+rVV10's, whose gap is 0.39 eV with the supercell's settings. These values leave out spin–orbit coupling, which narrows the ground state's gap by 0.04 eV. Unless it is said below, a deep level stays put while those edges move, so its depth changes by that edge's shift.", "The level (0/−1) is shallow: no deeper state of its hole was found by a search that began in PBEsol, and a hydrogen-like model with a calculated band mass of 0.38 free-electron masses binds it by roughly 0.027 eV. No positive state was found to be stable in the gap (though the crossing (+1/−1) lies only 0.25 eV inside the valence band).", "At a charge of −1, it has 2 Sn at 2.16 Å and 2 Cd at 2.26 Å, where P had 2 Sn at 2.53 Å and 2 Cd at 2.57 Å.", "At a charge of +1 it or the atoms near it can rearrange, but the best such structure that was found misses being stable by 0.52 eV where it comes nearest: it has 1 P at 1.86 Å, 2 Sn at 2.21 to 2.23 Å and 1 Cd at 2.28 Å, where P had 2 Sn at 2.53 Å and 2 Cd at 2.57 Å (of which 1 Cd is now 4.23 Å away), and lies 1.2 Å off the site, and one P atom has moved 1.2 Å towards the defect's site.", "These energies put the crystal 4 meV per atom above its competing phases of other formulas, which is within the functional's error, so it is taken as level with them, which narrows the chemical potentials' range or fixes them.", "Another form of this crystal is 2 meV per atom lower, so this one may be unstable to a distortion that this supercell can't hold.", "The remaining notes are on the crystal's structure and ground state.", "In r²SCAN+rVV10, a gap as narrow as this crystal's is often half the real one, or less."]}, "run_times": {"this_property": ["Our DFT code, r²SCAN single point, 2 runs (8 atoms): 11 s (48 k-points) and 15 s (200 k-points) on 4 vCPUs (AMD EPYC).", "Our DFT code, r²SCAN single point with band energies (8 atoms, 135 k-points, bands at 115 k-points): 12 s on 16 vCPUs (AMD EPYC).", "Our DFT code, r²SCAN single point with band energies, 2 runs (8 atoms, bands at 4 k-points): 9 s (5×5×5 k-mesh) and 16 s (135 k-points) on 4 vCPUs (AMD EPYC).", "Our DFT code, HSE06 single point (8 atoms, 75 k-points): 52 s on 16 vCPUs (AMD EPYC).", "Our DFT code, r²SCAN DFPT permittivity and Born charges with their ground state (8 atoms, 48 k-points): 4.8 min on 4 vCPUs (AMD EPYC).", "Our DFT code, r²SCAN DFPT Γ-point phonons with their ground state (8 atoms, 48 k-points): 12 min on 16 vCPUs (AMD EPYC).", "pydefect, finite-size charge corrections, 7 runs: 2 to 3 s each on 4 vCPUs (AMD EPYC), summing to 18 s.", "Its runs, timed or not, include those on the perfect crystal, and any on an element, but not those behind its hull of competing phases."]}}